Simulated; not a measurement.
{"formula": "Ti4GaC2Sb", "space_group": "P-6m2", "property": "Mössbauer parameters", "of": {"nucleus": "121Sb"}, "method": {"name": "r²SCAN", "program": "dft", "known_error": "In our tests its isomer shifts missed 16 measured ones by 0.5 mm/s on average, and its quadrupole couplings missed 83 measured ones of various elements, three of them Sb's, by 10% in the median."}, "notes": ["The parameters are for atoms at rest. Velocities are for the γ ray of 37.13 keV. The coupling is eQVzz, for the ground level's tabulated quadrupole moment Q of −543 mb (Stone, IAEA, INDC(NDS)-0833, 2021).", "The isomer shift is against InSb, from the density at the nucleus by a straight line that is fitted to the measured shifts of 16 sites. In our tests that line put InSb itself at +0.47 mm/s, and not at zero. How well it ranks similar crystals hasn't been tested.", "Spin–orbit coupling is left out, which can move the gradients at and beside Sb. In our tests it moved some heavy elements' by next to nothing, and Bi's in Bi₂Se₃ by over half."], "structure": {"cell": {"a": 3.147, "c": 13.305}, "sites": [["Ti", "2g", 0, 0, 0.3308], ["Ti", "2h", "1/3", "2/3", 0.1627], ["Ga", "1a", 0, 0, 0], ["C", "2i", "2/3", "1/3", 0.2468], ["Sb", "1d", "1/3", "2/3", 0.5]], "relaxed_in": "r²SCAN", "starting_structure": "a calculated one from the Open Quantum Materials Database"}, "values": {"sites": {"Sb": {"isomer_shift_mm_per_s": -0.19, "quadrupole_coupling_mm_per_s": 11.69, "Vzz_1e21_V_per_m2": -26.7, "asymmetry": 0, "Vzz_axis": "along c"}}}, "ground_state": {"method": "r²SCAN", "program": "dft", "energy_above_hull_meV_per_atom": 42, "magnetic_order": "none"}, "notes_on_the_results": {"notes": ["By Löwdin's projections, Sb's valence shell holds 1.64 s and 3.58 p electrons, of which the p orbital along the axis of Vzz holds 1.40 electrons, and the two across it 1.09 each on average. These counts move charge from anions to cations, so they compare only between sites with like neighbours, and to about 0.03 electron. In our tests such counts followed large changes of a gradient, but not always those of about 10%. In a few test crystals an s electron was worth about −19 mm/s of shift, and a p electron +1."]}, "run_times": {"this_property": ["r²SCAN single point with electric field gradients (8 atoms, 4,732 k-points): 16 s on 16 vCPUs (AMD EPYC).", "r²SCAN single point with electric field gradients (8 atoms, 2,000 k-points): 24 s on 4 vCPUs (AMD EPYC).", "r²SCAN single point (8 atoms, 1,024 k-points): 24 s on 4 vCPUs (AMD EPYC).", "Together these used 7.5 vCPU-minutes."]}}